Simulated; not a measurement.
{"formula": "Lu2O3", "space_group": "Ia-3", "property": "point defect", "of": {"defect": "interstitial H"}, "method": {"name": "HSE06 supercell at one k-point, with the atoms relaxed from where r²SCAN left them after a search in PBEsol, and corrected for its size, with r²SCAN's changes of energy in a larger supercell of 160 atoms", "program": "VASP 6.6.1, with our DFT code for the band gap and the permittivities, and pydefect 0.10.1 for the correction", "known_error": "Hydrogen's levels were 0.09 eV from measured ones on average in eight semiconductors, though in wide gaps it came out deep where a shallow state is also seen; those tests had no larger supercell and no relaxation in the hybrid."}, "notes": ["Only its likeliest places were calculated, so a lower one may have been missed. Only the nearest neighbours are listed, so longer bonds may be left out.", "The remaining notes are on the crystal's structure and ground state.", "The gap in r²SCAN is typically 20 to 30% too narrow, by our tests."], "caution": "Some of these results are doubtful; see the notes after them.", "structure": {"cell": {"a": 10.359}, "sites": [["Lu", "8a", 0, 0, 0], ["Lu", "24d", 0.2831, 0, 0.25], ["O", "48e", 0.0975, 0.1417, 0.6299]], "relaxed_in": "r²SCAN", "starting_structure": "a calculated one from the Materials Project"}, "values": {"host_band_gap_eV": 5.36, "stable_charges": [1, -1], "transition_levels": [{"charges": "+1/-1", "above_valence_band_eV": 3.37, "below_conduction_band_eV": 1.99}]}, "ground_state": {"method": "r²SCAN", "program": "our DFT code", "energy_above_hull_meV_per_atom": 0, "magnetic_order": "none"}, "notes_on_the_results": {"notes": ["Charges from +1 to −1 were calculated, in a supercell of 80 atoms whose images lie 10.4 Å apart. There, at one mean-value k-point, away from Γ, VASP relaxed 16 defect structures with PBEsol, and then, with r²SCAN, the best at each charge that the defect held. A relaxation stops, often at its first step in the second functional, once it is predicted to gain under 4 meV more in the first or 8 meV in the second, and that gain is counted. One that runs out of steps may have up to 50 meV left. The size correction (after Kumagai and Oba) uses a static permittivity of 12.6.", "VASP then relaxed the perfect cell and three of the defect's structures in HSE06, on the same lattice. The perfect cell's atoms hardly moved. The valence-band top is the perfect cell's highest level, moved by r²SCAN's step from its k-point to the true top, and the gap of 5.4 eV is HSE06's by our DFT code.", "With r²SCAN, VASP also relaxed the states that are stable or nearly so in a larger supercell, of 160 atoms whose images lie 14.6 Å apart, and corrected them likewise. That changed their energies by +0.02 eV at +1, +0.01 eV at 0 and −0.02 eV at −1. HSE06 wasn't run in that cell, and its energies at those charges are given the same changes.", "As the Fermi level rises through the gap, the defect's charge goes from +1 to −1. (+1/−1) lies 3.37 eV above the valence-band top and 1.99 eV below the conduction-band bottom. It takes more than one electron at once (negative U), and there the charge 0 lies 1.54 eV higher.", "Counting from the valence-band top, the study from r²SCAN's energies, in the same gap, has (+1/−1) at 3.24 eV.", "At a charge of +1, it has 1 O at 1.00 Å. At a charge of −1, it has 4 Lu at 2.24 to 2.29 Å and 6 O at 2.45 to 2.55 Å.", "The defect's own relaxation in HSE06 gained 0.01 eV at +1, 0.03 eV at 0 and 0.00 eV at −1.", "From H₂ gas at 1000 K and 1 bar, whatever else that would form, H⁺ costs −1.78 eV with the Fermi level at the valence-band top.", "HSE06 often makes so wide a gap too narrow, by a few tenths of an eV or, in the widest, by over 2 eV, so levels may lie further from one edge or both than is given, and one just inside the true gap may be missed.", "The remaining notes are on the crystal's structure and ground state.", "Only estimates put some other structures of this formula higher, so one may still be lower. They rest partly on a stored DFT result in our DFT code's r²SCAN+rVV10, shifted by a fit to the scale of our DFT code's r²SCAN, and partly on a structure that a learned potential relaxed, and DFT didn't."]}, "run_times": {"this_property": ["Our DFT code, r²SCAN single point (40 atoms, 3×3×3 k-mesh): 17 s on 4 vCPUs (AMD EPYC).", "Our DFT code, HSE06 single point with band energies (40 atoms, 3×3×3 k-mesh, bands at 3 k-points): 3.6 min on 32 vCPUs (AMD EPYC).", "Our DFT code, r²SCAN single point with band energies (40 atoms, 32 k-points, bands at 4 k-points): 18 s on 4 vCPUs (AMD EPYC).", "Our DFT code, r²SCAN DFPT Γ-point phonons, permittivity and Born charges with their ground state (40 atoms, 3×3×3 k-mesh, further k-points of its own for the field's response): 3.4 min on 16 vCPUs (AMD EPYC).", "pydefect, finite-size charge corrections, 20 runs: 2 to 3 s each on 4 vCPUs, summing to 47 s.", "Its runs, timed or not, include those on the perfect crystal, and the semilocal search for the defect's structures."]}}